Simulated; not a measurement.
{"formula": "Sr2CoOsO6", "space_group": "I4/m", "property": "magnetic ground state among collinear orders", "method": {"name": "r²SCAN", "program": "dft", "known_error": "On oxides and halides that come out as metals without a U in our tests, it told rightly whether a magnet has a net moment or is an antiferromagnet in 25 of 44, and gave moments to 32 of 38 that have no magnetic order. Its competing phases and elements may have used any of our builds. Put on one zero, their energies agreed within 0.13 meV per atom in nine of ten, but about one magnetic run in fifty ended in another state."}, "notes": ["The moments are spins alone, and a site's is that within a sphere whose radius is about 0.4 of its atom's shortest bond. That holds only a third to three quarters of a 4d or 5d ion's spin.", "A label such as O1 counts that element's sites, in the structure's order.", "The values with spin–orbit coupling rest on a further run, with no atom moved and the spins started along c. All the others leave it out.", "Plain r²SCAN's moments in the antiferromagnetic metals that we tested were about right where the measured ones are large, but 1 to 2 μB too high where those are about 2 μB or less. Plain r²SCAN also gives moments, small or large, to many metals that have no magnetic order.", "Without a U, r²SCAN can turn an insulating oxide or halide with moments into a metal.", "The magnetic orders were compared without spin–orbit coupling, which is strong on Os, and can change which is lowest."], "caution": "Some of these results are doubtful; see the notes after them.", "values": {"magnetic_order": "antiferromagnetic", "kind_of_order_is_decided_in_this_method": true, "net_moment_μB_per_formula_unit": 0.0, "site_moments_μB": {"Co": [2.73, -2.73], "Os": [1.0, -1.0], "O1": [0.17, -0.17], "O2": [0.19, -0.19, 0.1, -0.1]}, "with_spin_orbit": {"sizes_of_spin_moments_μB": {"Co": 2.71, "Os": 0.94, "O": 0.14}}, "without_it_on_the_same_k_points": {"sizes_of_spin_moments_μB": {"Co": 2.73, "Os": 1.0, "O": 0.14}}, "list_of_orders": [{"order": "spins opposed in all of the Co–Os pairs at 3.89 Å and none at 4.00 Å", "energy_meV_per_magnetic_atom": -100}, {"order": "the ground state's order (spins opposed in half of the Co–Os pairs at 3.89 Å and none at 4.00 Å)", "energy_meV_per_magnetic_atom": -90}, {"order": "spins opposed in half of the Co–Os pairs at 3.89 Å and all at 4.00 Å", "energy_meV_per_magnetic_atom": -60}, {"order": "spins opposed in half of the Co–Os pairs at 3.89 Å and half at 4.00 Å", "energy_meV_per_magnetic_atom": -56}, {"order": "Co opposed to Os (spins opposed in all of the Co–Os pairs at 3.89 Å and all at 4.00 Å)", "energy_meV_per_magnetic_atom": -51}, {"order": "parallel spins", "energy_meV_per_magnetic_atom": 0}]}, "structure": {"cell": {"a": 5.483, "c": 8.049}, "sites": [["Sr", "4d", 0, 0.5, 0.25], ["Co", "2a", 0, 0, 0], ["Os", "2b", 0, 0, 0.5], ["O", "4e", 0, 0, 0.2592], ["O", "8h", 0.2229, 0.2825, 0]], "relaxed_in": "r²SCAN", "starting_structure": "a calculated one from the Materials Project"}, "measured": ["The measured magnetic order is antiferromagnetic, in a slightly monoclinic distortion of the tetragonal structure, at 2 K, by neutron diffraction, on a powder (Yan et al., arXiv:1312.0767, 2013).", "A real order can be non-collinear, or repeat over a longer distance than any of the few arrangements that are calculated."], "ground_state": {"method": "r²SCAN", "program": "dft", "energy_above_hull_meV_per_atom": 0}, "notes_on_the_results": {"notes": ["By their coarse meshes of k-points, the list's energies can be several meV off.", "Spins are opposed in half of the Co–Os pairs at 3.88 Å and in none at 4.02 Å. The spins form alternating (110) layers, 3.9 Å apart. The pairs that O bridges at over 140° are Co–O–Os at 3.88 Å (166°), half opposed; and Co–O–Os at 4.02 Å (180°), all parallel.", "This is the lowest state found from 12 collinear starts. The list's distances and energies, per Co or Os atom, are from rougher runs with fewer k-points, on the structure to which parallel spins first relaxed. With the two compared states relaxed and with the full k-points, this state lies 116 meV per Co or Os atom below parallel spins. The order that is lowest in the list ends 14.5 meV per Co or Os atom above this one. It seems to lack the change of structure that this one has. So that difference may be no coupling of the spins, and the pattern of the opposed spins is in doubt. The list leaves out further states, from −26 up.", "Parallel spins gain 6.9 meV per Co or Os atom on leaving the crystal's symmetry, under which the electrons share a degenerate level's orbitals equally. That comes from filling some of those orbitals rather than others, together with the distortion, and mostly from the filling if the atoms hardly move. The comparison of the orders allows for it.", "In its magnetic order, a distortion strains the crystal by up to 2.5% and shifts atoms by up to 0.03 Å, which is averaged out in the structure that is given. Before that averaging, Co has 6 O (2 at 1.90, 2 at 2.05 and 2 at 2.09 Å); Os has 6 O (2 at 1.92 and 4 at 1.94 Å)."]}}